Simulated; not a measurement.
{"step": "(EtCp)* → cyclo[C(CHCH3)CHCHCHCH]* + H*", "abbreviations": {"EtCp": "ethylcyclopentadienyl, C7H9"}, "face": "Ru(0001)", "about": "Part of a network of reactions for the thermal atomic layer deposition of Ru on itself. The slab was cut from the crystal at rev-vdW-DF2's lattice (a = 2.711, c = 4.276 Å), and is 6.4 Å thick, with its lowest 50% of atoms held. In rev-vdW-DF2's tests of this slab with Cl, CO and an adatom, a finer k-mesh than the energies' moved an energy of adsorption by up to 0.01 eV (0.5%), a wider cell (where the site was the same) by 0.01 eV (0.6%), and more held layers by 0.07 eV (3.3%), where the percentages are of those energies' mean size.", "method": "Plane-wave PAW DFT in our DFT code. rev-vdW-DF2 made the structures and vibrations, from starts that learned potentials proposed, and r²SCAN+rVV10, optB88-vdW and RPBE are single points on those structures. optB88-vdW is close kin to rev-vdW-DF2, so their agreement shows little, and RPBE has no dispersion, so it binds large fragments too weakly. A star marks what is adsorbed. Each fragment is alone in its cell on a clean face, where a film that grows is crowded and rough. Energies are electronic, with no zero-point energy unless they say so. The slab is Ru64, with its lowest 32 atoms held, in a cell of 1.02 nm² by 25 Å, with a dipole correction. Its k-mesh is 2×2 shifted for structures and 3×3 shifted for energies, which are extrapolated from a Gaussian smearing of 0.2 eV. Each energy had a search for lower electronic states. rev-vdW-DF2's also tested for a magnet, and the other methods have spin only where it found one. Wavenumbers are with the slab held still, so by the reduced mass the stretch of a bond to one of its atoms is too low, by up to about half where that atom is much the lighter. Reactants and products are each at their lowest found, and apart, from runs that aren't among those timed here. Atoms count as bonded within 1.22 times the sum of their covalent radii plus 0.1 Å, and hollows of different stacking aren't told apart.", "search": "The learned potential PET-MAD began 18 scans and 40 guesses with the bonds half made, and refined the lowest, which it also tried at 24 other places. Another learned potential climbed from 32 copies of the lowest tops. DFT tried 2 of the lowest paths, and a lower one may exist. Moves between sites and conformers are taken to be faster than the step. One calculator jumped between all these structures, which is the likely cause of any warning on its trajectory's energy.", "known_errors": ["Against 15 barriers of small molecules on Ru, Rh, Ir and NiAl, derived from measurements (three are those of functionals that match molecular beams, one of them RPBE), the mean absolute error was 0.41 eV (46% of the mean size) in rev-vdW-DF2, 0.50 (55%) in r²SCAN+rVV10, 0.35 (39%) in optB88-vdW and 0.16 (18%) in RPBE. On average rev-vdW-DF2 put the 7 from the gas 0.56 eV (77%) too low, the 5 splittings on the surface 0.29 eV (31%) too low and the 3 recombinations 0.28 eV (22%) too high. In rev-vdW-DF2, 29 differences between them of over 0.2 eV (0.87 on average) were 58% off, and 86% had the right sign. So rev-vdW-DF2 missed our pass mark (0.2 eV and 25%, with differences under 50% off and 85% right in sign). RPBE met it. Trends between faces are barely tested. No measured case had a halogen, a precursor or a large ligand, or was on Mo or a silicide.", "A random 162 steps were searched again on PET-MAD alone, about three times as hard and from another seed. In rev-vdW-DF2 its top was over 0.1 eV lower (about 14% of a typical barrier) in 24, and that much higher in 11. Only 10 of the lower ones were converged saddles that lead to the products, and those were at most 0.5 eV lower.", "As a test of the program alone, VASP made r²SCAN+rVV10 single points on the same structures for 1099 steps of smaller fragments without spin. Its barriers differed from our DFT code's by a mean 0.004 eV (0.6% of their mean size), and by at most 0.03."], "outcome": "The top is a saddle that was converged on DFT's forces, with a negative curvature along its mode. DFT relaxations from its two sides gave the structures before and after it. Those could stop at 0.05 eV/Å, so either may be a shelf and no true minimum.", "top_above_the_reactants_eV": {"rev-vdW-DF2": 0.17, "r²SCAN+rVV10": 0.17, "optB88-vdW": 0.24, "RPBE": 0.24, "range": "0.07 eV, 34% of their mean size (0.07 eV without RPBE)"}, "reaction_energy_eV": {"rev-vdW-DF2": -0.63, "r²SCAN+rVV10": -0.68, "optB88-vdW": -0.57, "RPBE": -0.48, "range": "0.20 eV, 34% of their mean size (0.11 eV without RPBE)", "signs": "agree"}, "rates": {"about": "By transition-state theory, at kT/h over the highest in free energy of the top and the two sides, with no tunnelling, diffusion or count of equivalent paths. Where two fragments meet, a constant is per site, and is to be multiplied by both coverages. The adsorbate's atoms vibrate harmonically on a rigid slab, with imaginary modes and those under 50 cm⁻¹ raised to that, which understates the entropy of what is loosely bound.", "°C": [200, 300, 400], "forward": {"rev-vdW-DF2_zero_point_change_to_the_top_eV": -0.12, "rev-vdW-DF2_prefactor_over_the_top_at_300_°C_per_s": "5.1e+12", "log10_rate_constant_per_s": {"rev-vdW-DF2": [12.1, 12.3, 12.4], "r²SCAN+rVV10": [12.1, 12.2, 12.4], "optB88-vdW": [11.4, 11.7, 11.9], "RPBE": [11.3, 11.6, 11.8], "range": [0.8, 0.7, 0.6], "range_without_RPBE": [0.7, 0.6, 0.5]}}, "backward": {"rev-vdW-DF2_zero_point_change_to_the_top_eV": 0.0, "rev-vdW-DF2_prefactor_over_the_top_at_300_°C_per_s": "1.8e+13", "log10_rate_constant_per_s": {"rev-vdW-DF2": [4.7, 6.3, 7.4], "r²SCAN+rVV10": [4.1, 5.8, 6.9], "optB88-vdW": [4.6, 6.2, 7.3], "RPBE": [5.5, 6.9, 7.9], "range": [1.4, 1.1, 1.0], "range_without_RPBE": [0.6, 0.5, 0.5]}}}, "in_rev-vdW-DF2": {"apart": {"(EtCp)*": "H to 1 Ru; C to 1 Ru (×4)", "cyclo[C(CHCH3)CHCHCHCH]*": "C to 1 Ru (×5)", "H*": "H to 3 Ru"}, "along_the_path": {"before": {"eV_against_the_top_on_the_structures_mesh": -0.17, "parting_C5–H6_Å": 1.16, "bonded": "H to 1 Ru; C to 1 Ru (×4)"}, "top": {"eV_against_the_top_on_the_structures_mesh": 0.0, "parting_C5–H6_Å": 1.46, "bonded": "C to 1 Ru (×5); H to 1 Ru"}, "after": {"eV_against_the_top_on_the_structures_mesh": -0.62, "parting_C5–H6_Å": 2.41, "bonded": "C to 1 Ru (×5); H to 3 Ru"}}, "at_the_top": {"bonds_to_the_slab_Å": {"C5–Ru(s)": [2.34], "H6–Ru(s)": [1.68], "C9–Ru(s)": [2.15], "C11–Ru(s)": [2.32], "C13–Ru(s)": [2.34], "C15–Ru(s)": [2.15]}, "own_bonds_Å": {"C1–C5": 1.52, "C5–C8": 1.47, "C8–C9": 1.46, "C9–C11": 1.48, "C11–C13": 1.43, "C8–C15": 1.46, "C13–C15": 1.47}, "bader_charge_e": -0.4, "bader_charges_e": {"C1": 0.03, "C5": -0.08, "C8": -0.08, "C9": -0.13, "C11": -0.12, "C13": -0.12, "C15": -0.13}, "work_function_eV": {"clean": 5.3, "with_it": 4.16}, "d_band_centre_of_the_bonded_atoms_when_clean_eV": -1.46, "largest_move_of_a_slab_atom_Å": 0.1, "wavenumbers_cm-1": "839i 62 86 100 122 221 255 274 294 371 388 447 522 578 602 650 729 740 750 784 855 859 943 953 964 1017 1030 1035 1110 1145 1189 1250 1280 1312 1335 1355 1369 1422 1426 1829 2899 2958 2972 3005 3056 3075 3086 3098", "structure_Å": "C1 0.00 0.00 3.20; H2 -0.05 -1.09 3.34; H3 0.05 0.48 4.19; H4 0.94 0.21 2.67; C5 -1.21 0.51 2.43; H6 -1.35 -0.63 1.52; H7 -2.16 0.23 2.91; C8 -1.21 1.95 2.11; C9 -0.04 2.83 2.12; H10 0.89 2.54 2.62; C11 -0.54 4.22 2.19; H12 0.05 5.03 2.62; C13 -1.97 4.19 2.18; H14 -2.60 4.98 2.60; C15 -2.41 2.78 2.12; H16 -3.33 2.45 2.61; Ru(s) -1.23 0.26 0.10; Ru(s) 0.16 2.62 -0.01; Ru(s) -1.23 4.94 0.10; Ru(s) -2.63 2.62 -0.01"}}, "run_times": ["a search for a fragment's poses with the learned potential PET-MAD (80 atoms): 218 s on 16 vCPUs (AMD EPYC).", "a search for a step's saddles with the learned potential PET-MAD (80 atoms): 1,153 s on 16 vCPUs (AMD EPYC).", "rev-vdW-DF2 search for a saddle and its ends in our DFT code, with the learned potential PET-MAD choosing the steps (80 atoms): 522 s on 16 vCPUs (AMD EPYC).", "rev-vdW-DF2 relaxation of a slab in our DFT code (64 atoms): 29 s on 16 vCPUs (AMD EPYC).", "rev-vdW-DF2 single point on a slab in our DFT code, with a search for lower electronic states, 3 runs (64 to 80 atoms): 18 to 319 s each on 16 vCPUs (AMD EPYC).", "r²SCAN+rVV10 single point on a slab in our DFT code, with a search for lower electronic states, 2 runs (64 to 80 atoms): 115 to 126 s each on 16 vCPUs (AMD EPYC).", "optB88-vdW single point on a slab in our DFT code, with a search for lower electronic states, 2 runs (64 to 80 atoms): 35 to 43 s each on 16 vCPUs (AMD EPYC).", "RPBE single point on a slab in our DFT code, with a search for lower electronic states, 2 runs (64 to 80 atoms): 31 to 42 s each on 16 vCPUs (AMD EPYC).", "searches for saddles and their ends with a learned potential, and not DFT (80 atoms): 23 s on one shared H100.", "rev-vdW-DF2 force constants of an adsorbate by finite differences in our DFT code, 3 runs (80 atoms): 393 to 471 s each on 16 vCPUs (AMD EPYC)."]}